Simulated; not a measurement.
{"formula": "TiTaP", "space_group": "Pnma", "property": "relaxed structure and formation energy", "method": {"name": "r²SCAN", "program": "dft", "known_error": "On compounds other than oxides and halides in our tests, it missed measured formation enthalpies by 0.06 eV per atom and volumes by 1.6% on average. Its competing phases and elements may have used any of our builds. Put on one zero, their energies agreed within 0.13 meV per atom in nine of ten, but about one magnetic run in fifty ended in another state."}, "notes": ["A learned potential took the relaxation's first steps, and DFT finished it. No distortion of lower symmetry was looked for, except any that an order of spins or orbitals brings, so the crystal may be unstable against one.", "The values with spin–orbit coupling rest on a further run, with no atom moved. All the others leave it out.", "The hull is built from a list of measured and predicted phases of these elements, in the same method. Most of those were relaxed by a learned potential and then loosely by DFT, which in a few left the potential's cell as it was.", "In our tests the cohesive energies of 22 transition metals missed by 0.4 eV per atom on average, and a compound carries its elements' errors in proportion.", "The states at the Fermi level are averaged over about 0.1 eV.", "The formation energy is relative to ω-Ti (lower in r²SCAN than its usual form), bcc Ta and black P (measured enthalpies usually start from red P or else from white P, which lies higher).", "Our list of phases has no other structure of this formula, so none was compared."], "values": {"formation_energy_eV_per_atom": -1.005, "energy_above_hull_meV_per_atom": 1, "cohesive_energy_eV_per_atom": 6.35, "band_gap_eV": 0.0, "states_at_fermi_level_per_eV_per_atom": 0.47, "unenhanced_sommerfeld_coefficient_mJ_per_K2_per_mol_of_atoms": 1.1, "density_g_per_cm3": 9.35, "volume_Å3_per_atom": 15.37, "magnetic_order": "none", "formation_energy_with_spin_orbit_eV_per_atom": -1.006, "band_gap_with_spin_orbit_eV": 0.0, "states_at_fermi_level_with_spin_orbit_per_eV_per_atom": 0.44, "dimensions_of_bonding": 3, "is_polar": false, "nearest_neighbours_Å": {"Ta–P": 2.49, "Ti–P": 2.58}, "neighbours": {"Ti": "5 P (2 at 2.58, 2 at 2.68 and 1 at 2.96 Å), 6 Ta at 2.87 to 3.28 Å and 4 Ti (2 at 3.27 and 2 at 3.43 Å)", "Ta": "4 P (2 at 2.49, 1 at 2.50 and 1 at 2.65 Å), 4 Ta (2 at 2.76 and 2 at 3.43 Å) and 6 Ti at 2.87 to 3.28 Å", "P": "4 Ta (2 at 2.49, 1 at 2.50 and 1 at 2.65 Å) and 5 Ti (2 at 2.58, 2 at 2.68 and 1 at 2.96 Å)"}, "lowest_mixture_of_other_formulas": [{"formula": "Ti3P2", "space_group": "Pnma", "share_of_atoms": 0.556, "formation_energy_eV_per_atom": -1.274, "structure_is_by_analogy": true}, {"formula": "Ta3P", "space_group": "P4_2/nbc", "share_of_atoms": 0.444, "formation_energy_eV_per_atom": -0.669, "structure_is_from": "the Materials Project"}], "energy_above_that_mixture_meV_per_atom": 1}, "structure": {"cell": {"a": 6.601, "b": 3.429, "c": 8.15}, "sites": [["Ti", "4c", 0.0323, 0.25, 0.1691], ["Ta", "4c", 0.1457, 0.25, 0.5613], ["P", "4c", 0.2575, 0.25, 0.8549]], "relaxed_in": "r²SCAN", "before_relaxation": {"source": "a calculated one from the Open Quantum Materials Database", "space_group": "Pnma", "cell": {"a": 6.622, "b": 3.427, "c": 8.185}, "sites": [["Ti", "4c", 0.0305, 0.25, 0.169], ["Ta", "4c", 0.1463, 0.25, 0.5612], ["P", "4c", 0.2586, 0.25, 0.8539]]}}, "notes_on_the_results": {"notes": ["Through its 5 P, Ti shares edges with 6 Ti and 6 Ta, and corners with 8 Ti (Ti–P–Ti 139 to 140°) and 8 Ta. Through its 4 P, Ta shares edges with 6 Ti and 2 Ta, and corners with 8 Ti and 8 Ta (Ta–P–Ta 87 to 136°).", "The relaxed crystal is itself among the listed phases, one built by analogy with a form of TiVP.", "No lower state came from starting with parallel or opposed spins."]}, "run_times": {"relaxation_and_ground_state": ["The learned potential PET-MAD, first guess at the structure, which DFT may not use (12 atoms): 13 s on 4 vCPUs (Intel Xeon).", "r²SCAN single point, 9 runs (12 atoms): from 12 s (192 k-points, light settings) to 26 s (168 k-points, spin-polarised, light settings) on 4 vCPUs (AMD EPYC), summing to 3.0 min.", "r²SCAN single point, 3 runs (spin-polarised, light settings): from 9 s (12 atoms, 168 k-points) to 19 s (24 atoms, 96 k-points) on 16 vCPUs (AMD EPYC), summing to 46 s.", "r²SCAN relaxation (12 atoms, 192 k-points, 6 steps): 13 s on 16 vCPUs (AMD EPYC).", "r²SCAN single point with band energies (12 atoms, 240 k-points, bands at 226 k-points): 12 s on 16 vCPUs (AMD EPYC).", "r²SCAN single point with density of states (12 atoms, 108 k-points, 864-point k-mesh for the density of states): 12 s on 16 vCPUs (AMD EPYC).", "r²SCAN+SOC single point with density of states (12 atoms, 108 k-points, 864-point k-mesh for the density of states): 32 s on 16 vCPUs (AMD EPYC).", "Together these used 44 vCPU-minutes."]}}